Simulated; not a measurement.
{"formula": "BaScGa", "space_group": "P4/nmm", "property": "plasma frequency and Fermi velocity", "method": {"name": "r²SCAN", "program": "The DFT code and BoltzTraP2 26.3.1", "known_error": "In our tests on 28 metals, its plasma frequencies missed the measured ones by 13% in the median and were mostly too high, most of all in the magnets Fe and FeSn, at 1.7 and 2.6 times the measured."}, "notes": ["BoltzTraP2 interpolated the bands from 280 irreducible k-points. The sums over the Fermi surface are at 300 K, without spin–orbit coupling. The plasma frequency is Drude's, unscreened. All electrons are taken to have one mean free path λ, which isn't calculated. Correlations that make electrons heavier are left out."], "caution": "Some of these results are doubtful; see the notes after them.", "structure": {"origin_choice": 2, "cell": {"a": 4.952, "c": 7.557}, "sites": [["Ba", "2c", 0.25, 0.25, 0.3641], ["Sc", "2a", 0.75, 0.25, 0], ["Ga", "2c", 0.25, 0.25, 0.8176]], "relaxed_in": "r²SCAN", "starting_structure": "a calculated one from the Alexandria database"}, "values": {"plasma_frequency_eV": 0.81, "rms_fermi_velocity_1e5_m_per_s": 2.41, "resistivity_times_mean_free_path_1e-16_ohm_m2": 202, "lowest_plasma_frequency_eV": 0.71, "highest_plasma_frequency_eV": 0.97, "resistivity_times_mean_free_path_along_best_axis_1e-16_ohm_m2": 153, "resistivity_times_mean_free_path_along_worst_axis_1e-16_ohm_m2": 239}, "ground_state": {"method": "r²SCAN", "program": "dft", "energy_above_hull_meV_per_atom": 14, "magnetic_order": "none"}, "notes_on_the_results": {"notes": ["The plasma frequency is 0.71 eV in the ab plane and 0.97 along c, with a root mean square of 0.81. On their own k-mesh, these sums have 0.13 states per eV and atom at the Fermi level.", "The resistivity times λ is 239 × 10⁻¹⁶ Ω m² in the ab plane and 153 along c, with a harmonic mean of 202.", "In this method it has few carriers, whose number rests on a slight overlap of the bands, so these figures are only rough."]}, "run_times": {"this_property": ["r²SCAN single point with band energies, 2 runs (6 atoms, 256 k-points): 11 s (bands at 50 k-points) and 12 s (bands at 126 k-points) on 4 vCPUs (AMD EPYC).", "r²SCAN single point with band energies, 3 runs (6 atoms, 256 k-points): from 9 s to 9 s (both of those: bands at 320 k-points) on 16 vCPUs (AMD EPYC), summing to 27 s.", "BoltzTraP2, band interpolation and Boltzmann transport, 3 runs (6 atoms, 6 bands): from 3 s (280 irreducible k-points) to 4 s (126 irreducible k-points) on 4 vCPUs (AMD EPYC), summing to 11 s.", "Together these used 9.5 vCPU-minutes."]}}